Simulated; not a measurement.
{"property": "core-level binding energies and their shifts (XPS)", "surface": "bare monoclinic HfO₂(001)", "species": "RuCp2 (bis(cyclopentadienyl)ruthenium), adsorbed whole. 2 of its C are each bonded to 1 Hf of the surface. Within the slab 1 Hf–O bond opened and 1 Hf–O bond formed.", "structure_from": "r²SCAN+rVV10 in our DFT code relaxed it, after a search with a learned potential. It's the lowest structure found in which the adsorbate stays whole, and its reactions, which may lead lower, weren't searched for. In that functional it lies at -1.31 eV from the clean slab and the free adsorbate.", "series": ["Core levels after adsorption of compounds of Ru on bare monoclinic HfO₂(001), changing the ligands", "Core levels after adsorption of the compounds MCp2 on bare monoclinic HfO₂(001), changing the central atom M", "Core levels after adsorption of RuCp2 on bare HfO₂, changing its form and face", "Core levels after adsorption of RuCp2 on monoclinic HfO₂(001), changing how the surface is ended"], "slab": "The slab was cut from the bulk crystal, with 4 trilayers, of which the lowest is held. Its back is bare and relaxed. Here its cell has 64 O, 32 Hf, Ru, 10 C and 10 H in all, on 1.06 nm², which makes 0.95 of the added species per nm². The clean face is metastable, as a rearranged form of a slab of 96 atoms lies about 0.4 eV lower in r²SCAN+rVV10.", "definition": "A binding energy is the energy that takes one electron out of that atom's core shell, with the other electrons relaxed and the nuclei held, as in the main line of an X-ray photoelectron spectrum (XPS). It counts from the clean face's vacuum level, with the substrate's own lines held where they are on the clean face, as spectra are aligned in practice. A measured spectrum counts from the sample's Fermi level, and so lies several eV lower, so it's the distances between the lines here, the substrate's included, that compare with one. A shift is this line less the other, so that a positive one is a higher binding energy. Its initial-state part is the change in the depth of the shell's Kohn–Sham level without a hole, and its final-state part is the rest, which is negative where the hole is better screened. Satellites, multiplets and vibrations are left out.", "method": "Plane-wave PAW DFT in VASP 6.6.1, in r²SCAN, HSE06 and PBEsol, all on that one structure, with a cutoff of 450 eV, real-space projectors, Gaussian smearing of 0.05 eV, the Γ point, and the Coulomb kernel cut off across the vacuum. The PAW files are O, Hf_sv_GW, Ru, C and H. Each energy is the difference of two self-consistent total energies, with and without the hole (ΔSCF). The hole is spherical and has no spin, and the rest of the core is frozen. The runs have no spin. The electron leaves the slab. Our own classical correction turns the thin slab, with a hole in every cell, into a thick solid with one hole. It treats the hole as a charge in a layered dielectric (after Komsa and Pasquarello, Phys. Rev. Lett. 110, 095505, 2013), whose permittivity is the slab's own answer to a field in r²SCAN. With a hole the bands' fillings are held, with few or no empty bands, so VASP's warnings of too few bands and of their order are expected. The energy is minimised until a step gains under 3 meV, or for at most 16 steps (twice, if those still gain over 30), in PBEsol from the ground state's orbitals, and then in each other functional from the last one's. That aims at the state which grows out of the ground state, though where the hole pulls an empty level down, electrons can drift into it. Charges are Bader's, from critic2, and count the hole's own. They're only a rough guide to a shift, since a hole makes its atom's basin swell, and the border between two atoms of one element moves easily. So a species' gain of Bader electrons overstates what the hole draws from the slab, most of all where its atom is bonded to the surface. A bond here is a distance within about 0.4 Å of the sum of two covalent radii.", "scale": "The calculation gives only differences, so each functional is made to match one measured line of each element, which no shift depends on: Ru 3d5/2 at 280 eV from the Fermi level in ruthenium (as given by the X-Ray Data Booklet), with HSE06 made to match r²SCAN on RuCp2 gas instead; C 1s at 290.84 eV in CH4 gas (as given by Wang and Chong, 2025); Hf 4f7/2 at 14.2 eV from the Fermi level in hafnium (as given by the X-Ray Data Booklet), with HSE06 made to match r²SCAN on HfCl4 gas instead; O 1s at 539.9 eV in H2O gas (as given by Ozaki et al., 2016). ", "known_errors": "Our lab check was on OH, water and small molecules on oxides, half of them on TiO₂. r²SCAN missed 14 measured shifts between two lines of one element in one sample by 0.30 eV on average, or 11% of their mean size (HSE06 by 0.31 eV and PBEsol by 0.29 eV), and by 1.1 at most, and had the right sign in 14 of the 14 of 0.2 eV or more. It missed 4 distances between lines of unlike elements by 0.34 eV on average, or 0.16% (HSE06 by 0.26 eV and PBEsol by 0.53 eV), and by 0.5 at most. That met our own marks. It had no case like this one, with such a species on this sort of substrate, so these values' errors may be larger. A transition metal's own line in a compound is less sure: r²SCAN missed 6 measured shifts of Ti, Cr, Fe and Co between gases by 0.45 eV on average, or 18% (HSE06 by 0.30 eV). The scale of Ru and Hf is set in a metallic crystal, and carries over to other materials less well. On such scales r²SCAN's binding energies of gases were off from measurements by -0.1 to +0.1 eV for Sn, -1.2 to -0.3 eV for Ti, -1.1 to -0.3 eV for Cr, +0.3 to +0.4 eV for Fe and +0.2 to +0.9 eV for Co (at most 0.3%), and no other element was tested. A distance between such a line and another element's has that error too, and shifts between like compounds should be surer. On the molecules by which we chose the PAW files, r²SCAN's shifts differed on average from those of all-electron PySCF, whose whole core relaxes, by 0.34 eV for Ru (5%; 3 molecules; 0.07 eV in the final-state part alone), 0.05 eV for C (1%; 10 molecules; 0.03 eV in the final-state part alone), 0.04 eV for Hf (2%; 3 molecules; 0.25 eV in the final-state part alone) and 0.03 eV for O (2%; 8 molecules; 0.05 eV in the final-state part alone). In tests on a few insulators and semiconductors, a line moved by 0.03 eV on average and 0.16 at most with the holes twice as far apart, at the same coverage (21 holes, in PBEsol); by 0.03 eV on average and 0.10 at most with a thicker slab (9 holes, in PBEsol); by 0.01 eV on average and 0.08 at most with a finer k-mesh (15 holes, in PBEsol); by 0.03 eV on average and 0.13 at most with a cutoff of 600 eV and exact projectors (9 holes, in r²SCAN). Between our thin slabs of one compound, the distance of the substrate's own lines from each other varies by up to about 0.4 eV (0.7 in SrTiO₃). No shift of a surface species from a free molecule was checked against measurements, and such a one also has the error of the face's vacuum level. The lines are for this coverage, and include the field of the species in the other cells. In three PBEsol tests outside metals, a quarter of the coverage moved a line by 0.14 to 0.37 eV, or 14 to 27% of the species' change to the vacuum level. A line also depends on its structure: bonds 0.02 Å shorter moved one molecule's Hf 4f by 0.22 eV.", "substrate": {"about": "Its own lines are of a hole on one atom near the clean slab's middle, which is only 5 Å under its outermost atoms, moved by their initial-state shifts to the mean of that element's atoms there.", "binding_energy_eV": {"Hf 4f7/2": {"r²SCAN": 22.11, "HSE06": 22.1, "PBEsol": 21.76}, "O 1s": {"r²SCAN": 536.05, "HSE06": 536.04, "PBEsol": 536.18}}, "standard_deviation_of_those_atoms'_levels_in_r²SCAN_eV": {"Hf": 0.02, "O": 0.19}, "electronic_permittivity_in_the_slab's_middle_in_r²SCAN": 4.2, "change_of_the_vacuum_level_from_the_clean_face's_in_r²SCAN_eV": -1.1}, "lines": [{"line": "Ru 3d5/2", "atom": "Ru1", "which_is": "Ru in RuCp2, bonded to 10 C", "atoms_like_it_with_itself": 1, "bond_lengths_ang": {"C": "2.15 to 2.19"}, "height_over_the_clean_face's_outermost_heavy_atom_ang": 3.6, "binding_energy_eV": {"r²SCAN": 286.35, "HSE06": 286.35, "PBEsol": 286.22}, "shifts": [{"from": "free RuCp2's Ru bonded to 10 C", "eV": {"r²SCAN": 0.58, "HSE06": 0.58, "PBEsol": 0.51}, "initial-state_part_in_r²SCAN_eV": 1.64, "final-state_part_in_r²SCAN_eV": -1.06}], "in_r²SCAN": {"bader_charge_without_and_with_the_hole_e": [0.62, 0.38], "species'_gain_of_bader_electrons_with_the_hole": 0.12, "correction_for_the_hole's_images_already_included_eV": 3.74}}, {"line": "C 1s", "atom": "C2", "which_is": "C in RuCp2, bonded to H, 2 C and Ru, and to Hf of the surface", "atoms_like_it_with_itself": 2, "bond_lengths_ang": {"H": [1.08], "C": [1.43, 1.47], "Ru": [2.15], "surface Hf": [2.67]}, "height_over_the_clean_face's_outermost_heavy_atom_ang": 1.7, "binding_energy_eV": {"r²SCAN": 290.73, "HSE06": 290.83, "PBEsol": 290.8}, "shifts": [{"from": "free RuCp2's C bonded to H, 2 C and Ru", "eV": {"r²SCAN": 0.64, "HSE06": 0.66, "PBEsol": 0.58}, "initial-state_part_in_r²SCAN_eV": 1.79, "final-state_part_in_r²SCAN_eV": -1.15}], "in_r²SCAN": {"bader_charge_without_and_with_the_hole_e": [-0.29, -1.28], "species'_gain_of_bader_electrons_with_the_hole": 0.11, "range_of_the_like_atoms'_initial-state_shifts_from_this_one_eV": [0.0, 0.07], "correction_for_the_hole's_images_already_included_eV": 3.64}}, {"line": "C 1s", "atom": "C3", "which_is": "C in RuCp2, bonded to H, 2 C and Ru", "atoms_like_it_with_itself": 8, "bond_lengths_ang": {"H": [1.08], "C": [1.43, 1.43], "Ru": [2.17]}, "height_over_the_clean_face's_outermost_heavy_atom_ang": 5.6, "binding_energy_eV": {"r²SCAN": 290.67, "HSE06": 290.75, "PBEsol": 290.74}, "shifts": [{"from": "free RuCp2's C bonded to H, 2 C and Ru", "eV": {"r²SCAN": 0.59, "HSE06": 0.58, "PBEsol": 0.53}, "initial-state_part_in_r²SCAN_eV": 1.48, "final-state_part_in_r²SCAN_eV": -0.89}], "in_r²SCAN": {"bader_charge_without_and_with_the_hole_e": [-0.13, -1.19], "species'_gain_of_bader_electrons_with_the_hole": 0.11, "range_of_the_like_atoms'_initial-state_shifts_from_this_one_eV": [-0.06, 0.07], "correction_for_the_hole's_images_already_included_eV": 3.87}}, {"line": "Hf 4f7/2", "atom": "Hf4", "which_is": "surface Hf bonded to 4 O, and to 2 C of the species", "atoms_like_it_with_itself": 1, "bond_lengths_ang": {"O": [1.92, 1.94, 2.04, 2.1], "species C": [2.59, 2.67]}, "height_over_the_clean_face's_outermost_heavy_atom_ang": -0.8, "doubt": "Its energy was slow to settle, probably as electrons drifted into a level that the hole pulls down. So every functional's value may include some or all of that transfer, and a measured line may be split, or lie higher. ", "binding_energy_eV": {"r²SCAN": 22.2, "HSE06": 22.26, "PBEsol": 21.86}, "shifts": [{"from": "the substrate's own line", "eV": {"r²SCAN": 0.08, "HSE06": 0.16, "PBEsol": 0.11}, "initial-state_part_in_r²SCAN_eV": 0.13, "final-state_part_in_r²SCAN_eV": -0.05}], "in_r²SCAN": {"bader_charge_without_and_with_the_hole_e": [2.51, 2.6], "correction_for_the_hole's_images_already_included_eV": 3.37}}, {"line": "O 1s", "atom": "O5", "which_is": "surface O bonded to 2 Hf", "atoms_like_it_with_itself": 1, "bond_lengths_ang": {"Hf": [1.94, 2.01]}, "height_over_the_clean_face's_outermost_heavy_atom_ang": -0.1, "binding_energy_eV": {"r²SCAN": 534.84, "HSE06": 534.8, "PBEsol": 535.01}, "shifts": [{"from": "the substrate's own line", "eV": {"r²SCAN": -1.21, "HSE06": -1.25, "PBEsol": -1.18}, "initial-state_part_in_r²SCAN_eV": -1.15, "final-state_part_in_r²SCAN_eV": -0.06}], "in_r²SCAN": {"bader_charge_without_and_with_the_hole_e": [-1.24, -0.74], "correction_for_the_hole's_images_already_included_eV": 3.29}}, {"line": "Hf 4f7/2", "atom": "Hf6", "which_is": "surface Hf bonded to 6 O", "atoms_like_it_with_itself": 1, "bond_lengths_ang": {"O": [2.01, 2.06, 2.14, 2.15, 2.15, 2.28]}, "height_over_the_clean_face's_outermost_heavy_atom_ang": -0.8, "binding_energy_eV": {"r²SCAN": 21.86, "HSE06": 21.86, "PBEsol": 21.52}, "shifts": [{"from": "the substrate's own line", "eV": {"r²SCAN": -0.25, "HSE06": -0.24, "PBEsol": -0.23}, "initial-state_part_in_r²SCAN_eV": -0.35, "final-state_part_in_r²SCAN_eV": 0.1}], "in_r²SCAN": {"bader_charge_without_and_with_the_hole_e": [2.64, 2.77], "correction_for_the_hole's_images_already_included_eV": 3.25}}], "agreement_of_the_functionals": {"shifts_whose_sign_they_agree_on": 5, "shifts_whose_sign_they_disagree_on": 0, "other_shifts_within_0.1_eV_of_zero_in_one_or_more": 1, "their_mean_span": "0.06 eV, or 11% of the shifts' mean size"}, "clean_face's_top_atoms'_binding_energies_in_r²SCAN_eV": ["O bonded to 2 Hf, 0.3 Å deep: 535.15", "Hf bonded to 5 O, 0.9 Å deep: 22.14", "Hf bonded to 6 O, 1.1 Å deep: 21.97", "O bonded to 3 Hf, 1.7 Å deep: 536.33", "O bonded to 4 Hf, 2.0 Å deep: 536.36", "O bonded to 4 Hf, 2.6 Å deep: 536.13"], "structure": {"about": "In Å, with z along the outward normal. The atoms with lines are numbered, and the rest of the species and the slab's nearest atoms follow.", "cell_ang": [[10.179, 0.0, 0.0], [0.0, 10.368, 0.0], [0.0, 0.0, 26.0]], "atoms": ["Ru1 0.00 0.00 0.00", "C2 0.29 0.98 -1.89", "C3 0.37 -0.65 2.04", "Hf4 -0.62 0.95 -4.40", "O5 3.13 -0.59 -3.63", "Hf6 4.58 0.59 -4.38", "C 1.52 0.36 -1.53", "C -0.72 -0.09 -2.03", "C -0.05 -1.33 -1.72", "C 1.31 -1.04 -1.42", "H 2.46 0.87 -1.42", "H 0.10 2.04 -1.98", "H -1.79 0.05 -2.18", "H -0.53 -2.30 -1.76", "H 2.06 -1.77 -1.18", "C -1.60 0.41 1.43", "C -0.59 1.40 1.56", "C 0.63 0.76 1.94", "C -1.01 -0.86 1.72", "H -2.62 0.58 1.15", "H -0.72 2.46 1.40", "H 1.58 1.24 2.11", "H 1.09 -1.41 2.30", "H -1.51 -1.81 1.71", "O -1.78 2.19 -3.52", "O 0.87 1.97 -5.11", "Hf 2.84 -2.12 -4.79", "O -1.04 -0.78 -5.39", "O 3.58 2.19 -3.55", "O -1.50 1.73 -6.14", "O 5.93 2.02 -5.22", "O 4.24 -0.89 -5.90", "O 6.33 -0.55 -3.90", "O 3.57 1.64 -6.12", "O -1.59 7.08 -3.57", "O 3.70 -3.52 -3.60", "O 1.73 -1.07 -6.42", "Hf -2.85 3.34 -4.74", "Hf 0.06 2.82 -7.04", "Hf -2.66 -1.93 -4.69", "O 1.15 4.62 -3.82", "Hf 5.09 2.77 -7.00", "Hf 2.93 0.18 -7.42", "Hf 2.37 3.27 -4.66", "Hf -0.29 5.92 -4.50", "Hf -2.21 0.24 -7.44", "O 1.00 7.32 -5.05"]}, "run_times": ["the ground state of a slab in VASP, in PBEsol and then r²SCAN and then HSE06, with its answer to a field (117 atoms): 3,323 s on 16 vCPUs (Intel Xeon).", "a core hole of a slab in VASP, in PBEsol and then r²SCAN and then HSE06, 6 runs (117 atoms): 1,269 to 2,491 s each on 16 vCPUs (AMD EPYC, Intel Xeon)."]}